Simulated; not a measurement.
{"series": "the N 1s line of N that is bonded to two Si and one Al at an interface, from that of the amorphous Si₃N₄ there, by the stack", "what_changes": "the stack, and the atom's own place and strain", "about": "These values are gathered from the members' own records, and the series may have further members that aren't given here. A pair of members is compared in the methods that have both. The methods disagree on it if two put it in opposite orders, each by more than any stated margin, and it's otherwise too close to tell if one is within that margin. Signs are counted likewise. A percentage is null where the mean size is within the margin. Agreement between methods doesn't show that they're right.", "quantities": [{"quantity": "its shift, in eV", "methods_and_checks": ["XPS binding energies by ΔSCF in VASP 6.6.1, with plane waves to 420 eV and PAW potentials, in the screened hybrid HSE06, the meta-GGA r²SCAN and the GGA PBEsol, each self-consistent. A binding energy is the total energy with one core electron taken from one atom, less the ground state's, with the atoms held. The valence electrons relax about the hole. The hole is spherical and has no spin, and the other core electrons are frozen, so there are no multiplets, spin–orbit splittings, satellites or widths. The structures were relaxed beforehand in our DFT code's HSE06. The runs have the one k-point (¼, ¼, ¼). The electron leaves the cell, and the hole's periodic images are removed by this study's own solution of Komsa and Pasquarello's model, with the layers' calculated optical permittivities. That leaves a lone hole at its nearest interface, with the thick layer on each side going on for ever, and with any layer of under 8.5 Å between them as it is. No layer has free carriers. Each binding energy is calculated as a difference from the same line in a gas, and put on an absolute scale by the measured N 1s at 405.56 eV in NH₃ (as given in Huang, J. Chem. Theory Comput., 20, 7990, 2024). A shift uses no measured value. The valence edge of amorphous Si₃N₄ is its bulk's, at the layer's middle in the clean stack, in each functional's own bands, and a crystal's includes spin–orbit coupling. Its distance from this cell's last filled level is our DFT code's, with r²SCAN's for PBEsol. A measurement from the Fermi level is higher by that level's height over the edge. Against measurements, this study's HSE06 values (r²SCAN's at metals) were off on average by 0.32 eV (28.4%) in 55 shifts of atoms at interfaces or defects (with the right sign in 50 of the 51 of 0.3 eV or more), 0.33 eV (12.1%) in 16 shifts between layers (with the right sign in 16 of the 16 of 0.3 eV or more) and 0.42 eV (42% of a typical shift of 1 eV) in 38 lines counted from another element's or from a metal's Fermi level. Our marks are 25% with nine right signs in ten for each of the first two groups, and 0.5 eV for the third. By those, the first misses. Without GeO₂'s values, whose miss led us to change Ge's PAW file, the first group was 0.29 eV (26.6%) off, and the first misses. 49 more measured values have no calculated one. A measured peak's assignment to a bonding is itself often inferred, and some were measured on another shell, as Ga's and Ge's 3d. As a test of the frozen core, HSE06's shifts between gas molecules were set against all-electron ΔSCF in PySCF: N 1s was, on average over 5 shifts, 0.07 eV (2%) off. Each value is one atom's, in one small model, and atoms of one bonding differ by a few tenths of an eV in a glass. The core is frozen but for the hole."], "members": [{"member": "N66 in a stack of amorphous Al₂O₃ on amorphous Si₃N₄, 1.5 Å into the amorphous Si₃N₄ from interface 1", "note": "Its offsets depend much on the model, and shouldn't be taken for a real stack's. It puts Al₂O₃'s conduction edge over 1 eV under Si₃N₄'s, where this study's stacks of each on Si imply about 0.3 eV.", "HSE06": 0.05, "r²SCAN": 0.05, "PBEsol": 0.03}, {"member": "N81 in a stack of amorphous Al₂O₃ on amorphous Si₃N₄, 0.2 Å into the amorphous Al₂O₃ from interface 2", "note": "Its offsets depend much on the model, and shouldn't be taken for a real stack's. It puts Al₂O₃'s conduction edge over 1 eV under Si₃N₄'s, where this study's stacks of each on Si imply about 0.3 eV.", "HSE06": -0.39, "r²SCAN": -0.38, "PBEsol": -0.37}], "agreement": {"margin": 0.1, "all methods": {"on_each_member's_sign": {"agree": 1, "disagree": 0, "too_close_to_tell": 1}, "on_each_pair's_order": {"agree": 1, "disagree": 0}}, "r²SCAN against HSE06": {"on_each_member's_sign": {"agree": 1, "disagree": 0, "too_close_to_tell": 1}, "on_each_pair's_order": {"agree": 1, "disagree": 0}, "mean_difference": 0.005, "mean_absolute_difference_as_percent_of_the_mean_size": 2.3, "mean_absolute_difference_in_changes_between_members_as_percent_of_their_mean_size": 2.3}, "PBEsol against HSE06": {"on_each_member's_sign": {"agree": 1, "disagree": 0, "too_close_to_tell": 1}, "on_each_pair's_order": {"agree": 1, "disagree": 0}, "mean_difference": 0.0, "mean_absolute_difference_as_percent_of_the_mean_size": 9.1, "mean_absolute_difference_in_changes_between_members_as_percent_of_their_mean_size": 9.1}}}]}